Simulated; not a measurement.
{"material": "P4/mmm PdHg(110) on P4/mmm TiAl(101)", "family": "joints between two conductors", "design": {"substrate": "TiAl", "film": "PdHg", "fit": 1}, "method": "One abrupt interface between two stoichiometric slabs in vacuum, at 0 K, with the film strained to the substrate. Indices are on the axes of each space group's standard setting. Each crystal was relaxed beforehand in r²SCAN+rVV10 in VASP. The learned potential PET-MAD ranked its faces and endings, and with D3 chose the arrangement, and but for magnetic metals and some other magnets set the film's thinning and inner displacements and each slab's far face, which DFT holds as they are. r²SCAN+rVV10 in our DFT code (PAW, 480 eV, dipole correction) relaxed up to 6 Å on each side of the interface, and the same atoms of each slab alone, for up to three pairs of endings. The values are those of the pair with the highest work of separation less the cost of its two cuts, which is the potential's less what the bare slabs gain in DFT.", "check_against_measurements": {"summary": "The works were compared with published values for 30 pairs. The 6 pairs of solid elements, whose values rest on estimated surface energies, were 0.27 J/m² off (root mean square), but the 24 of a metal on a carbide, nitride or boride, mostly measured as liquid drops and then raised by 28% (the median by which the solid metals' calculated surface energies exceed their liquids' measured surface tensions), were 1.3 J/m² too high on average, and their differences hardly beat predicting none (1.15 against 1.26 J/m²). The work functions of 41 faces, nearly all of elements, were 0.31 eV off, and 0.11 eV too low on average. Works between other compounds, and the distance, are unchecked. About a fifth of the library was added after this comparison: most of its magnets, ordered alloys and semimetals, every crystal of over 24 atoms, and those with Pr, Nd or a noble gas.", "properties": {"work of separation": {"bar": "missed, with an error in a change of 1.18 J/m², against a bar of 0.45 and 1.44 for predicting no change", "least_change_taken_as_resolved": "1.45 J/m²"}, "contact potential": {"bar": "missed, with an error in a change of 0.41 eV, against a bar of 0.30 and 0.82 for predicting no change", "least_change_taken_as_resolved": "0.45 eV"}}}, "warnings": ["Nothing tests how far the two crystals would react in time, or whether this interface could be grown. Other faces, endings or oxygen contents can give very different values."], "substrate": {"formula": "TiAl", "space_group": "P4/mmm", "lattice_lengths_A": [2.806, 2.806, 4.061], "face": "(101)", "cells_in_the_ending": 1, "outer_planes_before_relaxing": "TiAl, TiAl at 2.3 Å", "on_the_relaxed_bare_face": "each element's outermost atom lies at a depth of 0.0 Å for Al and 0.1 Å for Ti", "bare_work_function_eV": 4.41}, "film": {"formula": "PdHg", "space_group": "P4/mmm", "lattice_lengths_A": [3.03, 3.03, 3.791], "face": "(110)", "cells_in_the_ending": 1, "outer_planes_before_relaxing": "PdHg, PdHg at 2.1 Å", "on_the_relaxed_bare_face": "each element's outermost atom lies at a depth of 0.0 Å for Hg and 0.3 Å for Pd", "note": "The lattice lengths are the unstrained crystal's, and the bare levels the strained film's.", "bare_work_function_eV": 4.53}, "fit": "6 cells of PdHg(110) on 7 of TiAl(101), with [001] along [12-1], in 97.0 Å² and 142 atoms; the film is strained by +1.2% and −1.6% in the plane and +0.6% along its normal", "values": {"work_of_separation_J_per_m2": 2.89, "shortest_distance_across_A": 2.43, "contact_potential_eV": 0.12}, "standard_errors": {}, "definitions": {"work_of_separation_J_per_m2": "The energy to part the interface into two relaxed slabs, with the film still strained.", "shortest_distance_across_A": "The shortest distance between an atom of the substrate and one of the film.", "contact_potential_eV": "The film's work function less the substrate's, on the bare faces that join."}, "search": ["the learned potential PET-MAD, with D3's dispersion, relaxed 32 placings, and has a work of separation of 2.92 J/m² for this one", "TiAl ends, before relaxing and in one cell of its face, in TiAl, TiAl at 2.3 Å", "PdHg ends, before relaxing and in one cell of its face, in PdHg, PdHg at 2.1 Å", "TiAl's (101) is (111) on the fcc-like axes that are often used for it", "PdHg's (110) is (100) on the fcc-like axes that are often used for it"], "other_endings": [], "bonding": "shortest distance across 2.43 Å (Pd–Al, the film's atom first); contacts within 1.17 times their covalent radii and 0.7 Å of both atoms' shortest: Pd–Al 6.2 per nm² at 2.43–2.81 Å, Hg–Al 5.2 per nm² at 2.56–2.86 Å, Pd–Ti 9.3 per nm² at 2.61–3.13 Å, Hg–Ti 10.3 per nm² at 2.79–3.07 Å", "structure": {"cell_A": [[-5.612, 4.936, 0.0], [-8.419, -9.873, 0.0], [0.0, 0.0, 35.84]], "symbols": "Ti Al Ti Al Ti Al Ti Al Ti Al Ti Al Ti Al Ti Al Ti Al Ti Al Ti Al Ti Al Ti Al Ti Al Ti Al Ti Al Ti Al Ti Al Ti Al Ti Al Ti Al Ti Al Ti Al Ti Al Ti Al Ti Al Ti Al Ti Al Ti Al Ti Al Ti Al Ti Al Ti Al Ti Al Ti Al Pd Hg Pd Hg Pd Hg Pd Hg Pd Hg Pd Hg Pd Hg Pd Hg Pd Hg Pd Hg Pd Hg Pd Hg Pd Hg Pd Hg Pd Hg Pd Hg Pd Hg Pd Hg Pd Hg Pd Hg Pd Hg Pd Hg Pd Hg Pd Hg Pd Hg Pd Hg Pd Hg Pd Hg Pd Hg Pd Hg Pd Hg Pd Hg Pd Hg Pd Hg Pd Hg Pd Hg", "substrate_atoms": 70, "positions_from_the_learned_potential_A": [[-5.61, -6.37, 6.78], [-9.82, -3.88, 6.66], [-11.23, -4.78, 9.06], [-9.82, -2.31, 9.04], [-11.22, -3.19, 11.35], [-9.82, -0.72, 11.35], [-5.61, -6.53, 13.68], [-9.8, -4.08, 13.69], [-11.12, -5.06, 16.0], [-9.82, -2.48, 15.95], [-8.42, -1.43, 6.78], [-7.02, -3.88, 6.66], [-8.42, -4.78, 9.06], [-7.01, -2.31, 9.04], [-8.42, -3.19, 11.35], [-7.02, -0.72, 11.35], [-8.44, -1.58, 13.67], [-7.03, -4.06, 13.69], [-8.4, -4.98, 16.06], [-7.05, -2.33, 15.93], [-2.81, -1.43, 6.78], [-7.02, 1.05, 6.66], [-8.42, 0.16, 9.06], [-7.01, 2.63, 9.04], [-2.81, -3.19, 11.35], [-1.4, -0.72, 11.35], [-2.84, -1.59, 13.58], [-7.05, 0.86, 13.62], [-8.48, 0.12, 15.98], [-7.06, 2.51, 15.72], [-5.61, -1.43, 6.78], [-4.21, -3.88, 6.66], [-5.61, -4.78, 9.06], [-4.21, -2.31, 9.04], [-5.61, -3.19, 11.35], [-4.21, -0.72, 11.35], [-5.64, -1.58, 13.64], [-4.24, -4.05, 13.67], [-5.65, -4.88, 16.02], [-4.27, -2.38, 15.89], [-5.61, 3.51, 6.78], [-4.21, 1.05, 6.66], [-5.61, 0.16, 9.06], [-4.21, 2.63, 9.04], [-5.61, 1.75, 11.35], [-12.63, -5.66, 11.35], [-5.6, 3.33, 13.59], [-4.22, 0.86, 13.62], [-5.69, 0.12, 15.92], [-4.18, 2.42, 15.82], [-11.23, -6.37, 6.78], [-1.4, 1.05, 6.66], [-2.81, 0.16, 9.06], [-9.82, -7.25, 9.04], [-2.81, 1.75, 11.35], [-9.82, -5.66, 11.35], [-11.18, -6.56, 13.64], [-1.37, 0.84, 13.62], [-2.79, -0.01, 15.85], [-9.76, -7.56, 15.89], [-8.42, -6.37, 6.78], [-12.63, -3.88, 6.66], [-8.42, -9.72, 9.06], [-7.01, -7.25, 9.04], [-8.42, -8.13, 11.35], [-7.02, -5.66, 11.35], [-8.39, -6.55, 13.68], [-12.58, -4.09, 13.67], [-5.55, 4.83, 15.91], [-6.97, -7.46, 15.96], [-11.18, -5.48, 28.84], [-5.56, 3.98, 29.18], [-4.16, 2.75, 26.85], [-12.58, -4.25, 26.82], [-11.18, -5.49, 24.7], [-5.57, 3.98, 24.7], [-4.17, 2.75, 22.54], [-12.6, -4.25, 22.57], [-11.21, -5.45, 20.45], [-5.6, 4.01, 20.35], [-4.14, 2.84, 18.22], [-12.62, -4.17, 18.27], [-8.37, -2.19, 28.84], [-11.18, -2.6, 29.18], [-9.77, -3.83, 26.85], [-9.77, -0.96, 26.82], [-8.38, -2.19, 24.7], [-11.18, -2.61, 24.7], [-9.79, -3.83, 22.57], [-9.77, -0.96, 22.57], [-8.37, -2.2, 20.45], [-11.19, -2.59, 20.41], [-9.8, -3.8, 18.17], [-9.78, -1.0, 18.28], [-5.56, 1.1, 28.84], [-8.37, 0.69, 29.18], [-6.97, -0.54, 26.85], [-6.97, 2.33, 26.82], [-5.57, 1.1, 24.7], [-8.37, 0.69, 24.7], [-6.95, -0.55, 22.56], [-6.96, 2.33, 22.55], [-5.54, 1.08, 20.44], [-8.34, 0.66, 20.4], [-6.98, -0.67, 18.13], [-6.91, 2.25, 18.27], [-8.37, -7.95, 28.84], [-2.76, 1.51, 29.18], [-1.36, 0.28, 26.85], [-9.77, -6.72, 26.82], [-8.38, -7.95, 24.7], [-2.76, 1.51, 24.7], [-1.36, 0.28, 22.55], [-9.79, -6.71, 22.57], [-8.39, -7.93, 20.46], [-2.76, 1.52, 20.37], [-1.41, 0.42, 18.07], [-9.78, -6.58, 18.29], [-5.56, -4.66, 28.84], [-8.37, -5.07, 29.18], [-6.97, -6.3, 26.85], [-6.97, -3.42, 26.82], [-5.57, -4.66, 24.7], [-8.37, -5.07, 24.7], [-6.97, -6.31, 22.57], [-6.97, -3.43, 22.57], [-5.55, -4.67, 20.46], [-8.38, -5.05, 20.43], [-6.97, -6.26, 18.21], [-6.96, -3.5, 18.28], [-2.76, -1.37, 28.84], [-5.56, -1.78, 29.18], [-4.16, -3.01, 26.85], [-4.16, -0.13, 26.82], [-2.76, -1.37, 24.7], [-5.57, -1.78, 24.7], [-4.15, -3.01, 22.56], [-4.15, -0.14, 22.55], [-2.75, -1.38, 20.41], [-5.56, -1.8, 20.38], [-4.11, -3.15, 18.21], [-4.18, -0.21, 18.27]], "relaxed_positions_A": [[-5.61, -6.37, 6.78], [-9.82, -3.88, 6.66], [-11.23, -4.78, 9.06], [-9.82, -2.31, 9.04], [-11.22, -3.19, 11.35], [-9.82, -0.72, 11.35], [-5.61, -6.54, 13.69], [-9.8, -4.09, 13.69], [-11.12, -5.06, 16.01], [-9.81, -2.48, 15.97], [-8.42, -1.43, 6.78], [-7.02, -3.88, 6.66], [-8.42, -4.78, 9.06], [-7.01, -2.31, 9.04], [-8.42, -3.19, 11.35], [-7.02, -0.72, 11.35], [-8.43, -1.59, 13.69], [-7.02, -4.06, 13.7], [-8.38, -4.98, 16.04], [-7.03, -2.34, 15.96], [-2.81, -1.43, 6.78], [-7.02, 1.05, 6.66], [-8.42, 0.16, 9.06], [-7.01, 2.63, 9.04], [-2.81, -3.19, 11.35], [-1.4, -0.72, 11.35], [-2.83, -1.61, 13.61], [-7.04, 0.86, 13.63], [-8.47, 0.11, 15.97], [-7.03, 2.5, 15.73], [-5.61, -1.43, 6.78], [-4.21, -3.88, 6.66], [-5.61, -4.78, 9.06], [-4.21, -2.31, 9.04], [-5.61, -3.19, 11.35], [-4.21, -0.72, 11.35], [-5.64, -1.59, 13.66], [-4.24, -4.06, 13.68], [-5.64, -4.89, 16.03], [-4.25, -2.39, 15.9], [-5.61, 3.51, 6.78], [-4.21, 1.05, 6.66], [-5.61, 0.16, 9.06], [-4.21, 2.63, 9.04], [-5.61, 1.75, 11.35], [-12.63, -5.66, 11.35], [-5.59, 3.32, 13.6], [-4.22, 0.85, 13.64], [-5.68, 0.1, 15.96], [-4.19, 2.43, 15.84], [-11.23, -6.37, 6.78], [-1.4, 1.05, 6.66], [-2.81, 0.16, 9.06], [-9.82, -7.25, 9.04], [-2.81, 1.75, 11.35], [-9.82, -5.66, 11.35], [-11.19, -6.58, 13.66], [-1.37, 0.83, 13.63], [-2.8, -0.02, 15.87], [-9.77, -7.55, 15.9], [-8.42, -6.37, 6.78], [-12.63, -3.88, 6.66], [-8.42, -9.72, 9.06], [-7.01, -7.25, 9.04], [-8.42, -8.13, 11.35], [-7.02, -5.66, 11.35], [-8.38, -6.57, 13.7], [-12.57, -4.09, 13.68], [-5.54, 4.85, 15.9], [-6.96, -7.45, 15.98], [-11.18, -5.48, 28.86], [-5.57, 3.98, 29.2], [-4.17, 2.74, 26.87], [-12.59, -4.25, 26.85], [-11.19, -5.49, 24.72], [-5.57, 3.97, 24.72], [-4.18, 2.74, 22.57], [-12.61, -4.26, 22.58], [-11.23, -5.48, 20.48], [-5.63, 4.01, 20.34], [-4.16, 2.77, 18.24], [-12.64, -4.21, 18.27], [-8.38, -2.19, 28.86], [-11.18, -2.61, 29.2], [-9.78, -3.84, 26.87], [-9.78, -0.96, 26.85], [-8.38, -2.2, 24.72], [-11.19, -2.61, 24.72], [-9.8, -3.85, 22.61], [-9.77, -0.97, 22.59], [-8.38, -2.21, 20.48], [-11.19, -2.61, 20.43], [-9.84, -3.75, 18.18], [-9.76, -0.96, 18.29], [-5.57, 1.1, 28.86], [-8.38, 0.68, 29.2], [-6.97, -0.55, 26.87], [-6.97, 2.33, 26.85], [-5.57, 1.09, 24.72], [-8.38, 0.68, 24.72], [-6.96, -0.55, 22.6], [-6.97, 2.33, 22.57], [-5.55, 1.1, 20.46], [-8.34, 0.64, 20.41], [-6.95, -0.72, 18.14], [-6.95, 2.22, 18.27], [-8.38, -7.95, 28.86], [-2.76, 1.51, 29.2], [-1.36, 0.28, 26.87], [-9.78, -6.72, 26.85], [-8.38, -7.96, 24.72], [-2.77, 1.5, 24.72], [-1.37, 0.27, 22.59], [-9.79, -6.73, 22.58], [-8.39, -7.92, 20.47], [-2.75, 1.52, 20.39], [-1.42, 0.5, 18.04], [-9.77, -6.53, 18.29], [-5.57, -4.66, 28.86], [-8.38, -5.07, 29.2], [-6.97, -6.31, 26.87], [-6.97, -3.43, 26.85], [-5.57, -4.67, 24.72], [-8.38, -5.08, 24.72], [-6.98, -6.31, 22.6], [-6.98, -3.43, 22.59], [-5.56, -4.68, 20.49], [-8.39, -5.06, 20.45], [-6.95, -6.3, 18.23], [-7.0, -3.54, 18.29], [-2.76, -1.37, 28.86], [-5.57, -1.78, 29.2], [-4.17, -3.02, 26.87], [-4.17, -0.14, 26.85], [-2.77, -1.38, 24.72], [-5.57, -1.79, 24.72], [-4.16, -3.02, 22.59], [-4.16, -0.14, 22.56], [-2.76, -1.41, 20.44], [-5.58, -1.82, 20.41], [-4.16, -3.1, 18.23], [-4.16, -0.2, 18.3]], "largest_force_eV_per_A": 0.024}, "run_times": ["structure search with the learned potential PET-MAD and D3 (142 atoms): 203 s on 16 vCPUs (AMD EPYC).", "r²SCAN+rVV10 relaxation of a slab in our DFT code, 3 runs (70 to 142 atoms): 56 to 376 s each on 16 vCPUs (AMD EPYC, Intel Xeon).", "r²SCAN+rVV10 single point of a slab in our DFT code, 3 runs (70 to 142 atoms): 53 to 510 s each on 16 vCPUs (Intel Xeon)."]}